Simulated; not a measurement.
{"formula": "NaBaBi", "space_group": "P-62m", "property": "electronic permittivity and Born charges", "method": {"name": "HSE06 perturbation theory, with the ions held, on the structure from r²SCAN+rVV10", "program": "dft", "known_error": "In our tests of HSE06 on 19 crystals without moments, the electronic permittivity was typically 2% from the measured one, and at worst 35% too low."}, "notes": ["The indices and the reflectance, at normal incidence, hold well below the gap and above the vibrations, and the polarisability is by Clausius and Mossotti's relation. A single permittivity is a mean over directions, and the single index and the reflectance follow from the mean electronic permittivity. The principal indices are listed lowest first, and the birefringence is their spread.", "Tensors have x along a and y in the plane of a and b, and a Born tensor is that of the atom at its site's listed position, with a row for each direction of the field. An element's sites are numbered in the structure's order.", "The structure's stability wasn't tested in HSE06.", "The remaining notes are on the crystal's structure and ground state.", "The ground state's two gaps alone don't show whether spin–orbit coupling has inverted the bands.", "Without spin–orbit coupling, the gap in r²SCAN+rVV10 of a compound of Pb, Bi or Po can be far wider than the real one, as it is in PbTe and Bi₂Te₃.", "With spin–orbit coupling a gap in r²SCAN+rVV10 is usually too narrow, unless the bands are inverted, so it needn't be nearer the real one than the gap without."], "caution": "Some of these results are doubtful; see the notes after them.", "structure": {"cell": {"a": 8.6, "c": 5.125}, "sites": [["Na", "3f", 0.2404, 0, 0], ["Ba", "3g", 0.5811, 0, 0.5], ["Bi", "1b", 0, 0, 0.5], ["Bi", "2c", "1/3", "2/3", 0]], "relaxed_in": "r²SCAN+rVV10", "starting_structure": "a measured one from the Crystallography Open Database"}, "values": {"electronic_permittivity": 9.62, "refractive_index": 3.1, "principal_refractive_indices": [3.09, 3.09, 3.124], "birefringence": 0.034, "reflectance_below_the_gap": 0.263, "electronic_polarisability_Å3_per_formula_unit": 19.4, "electronic_permittivity_tensor": [[9.55, 0, 0], [0, 9.55, 0], [0, 0, 9.76]], "born_charges_e": [{"site": "Na", "mean": 1.02, "tensor": [[1.2, 0, 0], [0, 0.95, 0], [0, 0, 0.91]]}, {"site": "Ba", "mean": 2.28, "tensor": [[1.98, 0, 0], [0, 2.35, 0], [0, 0, 2.51]]}, {"site": "Bi1", "mean": -3.13, "tensor": [[-3.42, 0, 0], [0, -3.42, 0], [0, 0, -2.54]]}, {"site": "Bi2", "mean": -3.38, "tensor": [[-3.14, 0.15, 0], [-0.15, -3.14, 0], [0, 0, -3.86]]}]}, "ground_state": {"method": "r²SCAN+rVV10", "program": "dft", "energy_above_hull_meV_per_atom": 0, "magnetic_order": "none"}, "notes_on_the_results": {"notes": ["Where the gap without exact exchange is narrow or closed, as it is here, HSE06's electronic permittivity can be far off.", "Spin–orbit coupling may invert the bands, and these values, which leave it out, could then be far off."]}, "run_times": {"this_property": ["HSE06 single point (9 atoms, 45 k-points): 26 s on 16 vCPUs (AMD EPYC).", "HSE06 DFPT permittivity and Born charges with their ground state (9 atoms, 45 k-points, 640-point non-uniform k-mesh for the field's response in a reduced basis, 12-point k-mesh for the exact exchange in that response): 14 min on 32 vCPUs (AMD EPYC).", "Together these used 7.5 vCPU-hours."]}}